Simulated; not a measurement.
{"formula": "KCdMnCl5", "space_group": "C2/c", "property": "magnetic ground state among collinear orders", "method": {"name": "r²SCAN+U+rVV10 (U = 1.7 eV on Mn)", "program": "dft", "known_error": "On oxides and halides with a U in our tests, it told rightly whether a magnet has a net moment or is an antiferromagnet in 158 of 184, missed measured ordered moments by 0.3 μB on average, and gave an order to 10 of 11 that really have none. Its competing phases and elements may have used any of our builds. Put on one zero, their energies agreed within 0.13 meV per atom in nine of ten, but about one magnetic run in fifty ended in another state."}, "notes": ["The moments are spins alone, and a site's is that within a sphere whose radius is about 0.4 of its atom's shortest bond.", "In our tests on five chlorides and bromides, the gap in r²SCAN with a U was up to 1.5 eV too narrow."], "caution": "Some of these results are doubtful; see the notes after them.", "structure": {"cell": {"a": 8.599, "b": 11.783, "c": 9.247, "beta": 111.35}, "sites": [["K", "4e", 0, 0.3483, 0.25], ["Cd", "4a", 0, 0, 0], ["Mn", "4e", 0, 0.6834, 0.25], ["Cl", "4e", 0, 0.0853, 0.25], ["Cl", "8f", 0.1243, 0.2024, 0.6126], ["Cl", "8f", 0.1824, 0.4336, 0.9498]], "relaxed_in": "r²SCAN+U+rVV10 (U = 1.7 eV on Mn)", "starting_structure": "a calculated one from the Alexandria database"}, "values": {"magnetic_order": "antiferromagnetic", "kind_of_order_is_decided_in_this_method": true, "net_moment_μB_per_formula_unit": 0.0, "site_moments_μB": {"Mn": [4.33, -4.33]}, "list_of_orders": [{"order": "the ground state's order (spins opposed in all of the Mn–Mn pairs at 5.28 Å and none at 6.33 Å)", "energy_meV_per_magnetic_atom": -0.8}, {"order": "spins opposed in half of the Mn–Mn pairs at 5.28 Å and half at 6.33 Å", "energy_meV_per_magnetic_atom": -0.7}, {"order": "spins opposed in none of the Mn–Mn pairs at 5.28 Å and all at 6.33 Å", "energy_meV_per_magnetic_atom": -0.6}, {"order": "spins opposed in all of the Mn–Mn pairs at 5.28 Å and half at 6.33 Å", "energy_meV_per_magnetic_atom": -0.5}, {"order": "parallel spins", "energy_meV_per_magnetic_atom": 0}]}, "ground_state": {"method": "r²SCAN+U+rVV10", "program": "dft", "energy_above_hull_meV_per_atom": 51}, "notes_on_the_results": {"notes": ["By their coarse meshes of k-points, the list's energies can be several meV off.", "The lowest orders that were compared lie within 1 meV per magnetic atom of each other, so in this method the crystal would order only below about 10 K, if at all, unless other pairs of spins couple more strongly.", "Spins are opposed in all of the Mn–Mn pairs at 5.28 Å and in none at 6.33 Å. The spins form alternating (100) layers, 4.0 Å apart.", "This is the lowest state found from ten collinear starts. The list's distances and energies, per Mn, are from rougher runs with fewer k-points, on the structure relaxed from parallel spins. With the full k-points, and relaxed only where that promised a gain, this state lies 0.8 meV per Mn below parallel spins. Relaxing this order promised next to no gain, so its structure is the one to which the parallel start relaxed. The list leaves out further states, from −0.5 up."]}}